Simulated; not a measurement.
{"formula": "BiAuOS", "space_group": "C2/m", "property": "Seebeck coefficient against doping and temperature", "of": {"carriers": "electrons"}, "method": {"name": "Boltzmann equation at a constant relaxation time, on r²SCAN's bands with spin–orbit coupling", "program": "The DFT code and BoltzTraP2 26.3.1", "known_error": "In our tests on six undoped semimetals at 300 K, it had the wrong sign in four, and missed the measured coefficients by 9 to 177 μV/K. In later tests with the DFT code on ScAs and WSi₂, whose bands overlap by over 1 eV, it had the right signs, and missed their small coefficients by up to 7 μV/K. Our only test on a doped crystal whose bands overlap by over 0.1 eV in r²SCAN was Cu₃SbSe₄, which is really a semiconductor, and there it missed measured coefficients by up to 340 μV/K. Our checks add no k-points between the lines that a note describes, so a value can occasionally be off by several times what they show, above all where many bands cross near an edge, as in a supercell."}, "notes": ["Each mass is that of one parabolic band with as many electrons and the same conductivity or Seebeck coefficient. Those are of the electrons alone, and count the undoped crystal's own among them.", "The values without an axis are for grains of all orientations side by side. In so low a symmetry the axes are the conductivity's principal ones, which are found anew at each doping and temperature.", "While one sign of carrier conducts, the coefficient depends on how the relaxation time changes with energy, and not on its length. The second set of values has scattering in proportion to the density of states, which in doped crystals missed measurements by more, nearly always falling short, and sometimes had the wrong sign. Among undoped semimetals it had the measured sign in CoSi, NbP, NbAs, TaAs and ScAs, but on r²SCAN's bands not in Fe₂VAl.", "Doping only moves the Fermi level in the static crystal's bands, which is crude at 10²¹ per cm³. Phonon drag and polarons are left out, and whether the crystal can be so doped or so heated isn't calculated."], "caution": "Some of these results are doubtful; see the notes after them.", "structure": {"cell": {"a": 5.72, "b": 5.675, "c": 9.246, "beta": 93.45}, "sites": [["Bi", "4i", 0.2149, 0, 0.3671], ["Au", "4e", 0.25, 0.25, 0], ["O", "4h", 0, 0.2431, 0.5], ["S", "4i", 0.2442, 0, 0.7926]], "relaxed_in": "r²SCAN", "starting_structure": "a calculated one from the Open Quantum Materials Database"}, "values": {"net_doping_per_cm3": [1e+18, 1e+19, 1e+20, 1e+21], "seebeck_coefficient_microvolt_per_K": {"300 K": [47, 44, -25, null], "600 K": [50, 45, -21, null], "900 K": [45, 40, -13, null]}, "seebeck_coefficient_with_scattering_by_density_of_states_microvolt_per_K": {"300 K": [-43, -47, -19, null], "600 K": [-50, -50, -33, null], "900 K": [-46, -45, -34, null]}, "seebeck_coefficient_by_axis_microvolt_per_K": {"best conducting": {"300 K": [97, 99, -30, null], "600 K": [124, 123, -55, null], "900 K": [129, 127, -75, null]}, "second": {"300 K": [-37, -37, -11, null], "600 K": [-61, -61, 40, null], "900 K": [-76, -76, 71, null]}, "third": {"300 K": [-18, -20, -31, null], "600 K": [-33, -36, -48, null], "900 K": [-40, -42, -56, null]}}, "conductivity_over_relaxation_time_1e18_per_ohm_m_s": {"300 K": [12, 12, 12, null], "600 K": [14, 14, 13, null], "900 K": [17, 16, 16, null]}, "conductivity_over_relaxation_time_by_axis_1e18_per_ohm_m_s": {"best conducting": {"300 K": [23, 21, 19, null], "600 K": [25, 23, 20, null], "900 K": [28, 27, 23, null]}, "second": {"300 K": [11, 12, 10, null], "600 K": [13, 14, 14, null], "900 K": [16, 17, 20, null]}, "third": {"300 K": [3.2, 3.3, 5.1, null], "600 K": [3.9, 4.0, 5.5, null], "900 K": [4.8, 4.9, 6.0, null]}}, "undoped_seebeck_coefficient_microvolt_per_K": {"300 K": 47, "600 K": 50, "900 K": 45}, "undoped_seebeck_coefficient_with_scattering_by_density_of_states_microvolt_per_K": {"300 K": -42, "600 K": -50, "900 K": -46}, "undoped_seebeck_coefficient_by_axis_microvolt_per_K": {"best conducting": {"300 K": 97, "600 K": 124, "900 K": 130}, "second": {"300 K": -37, "600 K": -61, "900 K": -76}, "third": {"300 K": -18, "600 K": -33, "900 K": -40}}, "undoped_conductivity_over_relaxation_time_1e18_per_ohm_m_s": {"300 K": 12, "600 K": 14, "900 K": 17}, "undoped_conductivity_over_relaxation_time_by_axis_1e18_per_ohm_m_s": {"best conducting": {"300 K": 23, "600 K": 25, "900 K": 29}, "second": {"300 K": 11, "600 K": 13, "900 K": 16}, "third": {"300 K": 3.2, "600 K": 3.9, "900 K": 4.8}}, "undoped_carriers_of_each_sign_per_cm3": {"300 K": 4.7e+19, "600 K": 6.1e+19, "900 K": 8.2e+19}, "fermi_level_above_the_conduction_band_bottom_eV": {"300 K": [0.21, 0.22, 0.33, null], "600 K": [0.23, 0.24, 0.33, null], "900 K": [0.26, 0.27, 0.35, null]}, "conductivity_mass_in_electron_masses": {"300 K": [0.22, 0.22, 0.25, null], "600 K": [0.24, 0.24, 0.26, null], "900 K": [0.26, 0.26, 0.28, null]}, "seebeck_mass_in_electron_masses": {"300 K": [0.21, 0.22, 0.23, null], "600 K": [0.22, 0.22, 0.24, null], "900 K": [0.24, 0.24, 0.25, null]}, "highest_power_factor_over_relaxation_time_1e10_W_per_m_K2_s": {"300 K": 1.8, "600 K": 7.7, "900 K": 18}, "doping_at_that_power_factor_per_cm3": {"300 K": 6e+20, "600 K": 7e+20, "900 K": 8e+20}, "seebeck_coefficient_at_that_power_factor_microvolt_per_K": {"300 K": -21, "600 K": -43, "900 K": -64}, "overlap_of_these_bands_eV": 0.26}, "ground_state": {"method": "r²SCAN", "program": "dft", "energy_above_hull_meV_per_atom": 29, "magnetic_order": "none"}, "notes_on_the_results": {"notes": ["The undoped crystal's own electrons and holes change the coefficient by 10 μV/K or more up to 10¹⁹ per cm³ at 300 K, up to 10²⁰ at 600 K and up to 10²⁰ at 900 K, and the second set's often at heavier doping and lower temperature too. Those values, of which some even have their sign reversed, hang on the overlap, and on giving electrons and holes the same relaxation time. r²SCAN can close a real gap. HSE06 gives these bands a gap of 0.03 eV.", "The bands have an overlap of 0.26 eV, against a gap or overlap of under 0.05 eV without spin–orbit coupling. A narrow gap or an overlap can change much with the method, and these results with it.", "Within 0.3 eV of their bottom, the conduction bands have minima at the zone-boundary point k = (0, 0, 0.5) (one valley). Here k is in the reciprocal axes of the conventional cell. Valleys with a barrier of under 15 meV between them count as one. Where two bands cross, the interpolation can make the crossing look like a valley.", "The sums count the calculated bands' states within 1.2 eV of the band edges, with BoltzTraP2's limit on the Fermi function's argument (fd._FD_XMAX) set to 60. For the second set, our script finds the mean squared velocity at each energy in bins of 0.005 meV, on up to eight randomly shifted k-meshes.", "BoltzTraP2 interpolated the bands from 2,199 k-points that symmetry leaves distinct, and misses further points near the edges by about 1 meV. The crystal's lattice planes lie up to 9.2 Å apart, so each k-point near a band edge was put on a line of 16 across the zone, at right angles to those planes. As a check, the sums were repeated with lines of half as many, and with a Fourier series that is smoother from one line to the next, and on a coarser mesh of the interpolated bands, each time with other random shifts. That changes the given tables of Seebeck coefficients and conductivities by 1% or less, with a coefficient's size taken as at least 86 μV/K and at most 500.", "If the real crystal has a gap, even HSE06 may leave it too narrow or closed, since the structure was relaxed without one, which can move the bonds that set it.", "The undoped values hang on the overlap, and the coefficient above all on the assumption that electrons and holes have the same relaxation time. At 300, 600 and 900 K the two sets disagree even in its sign, so the bands alone don't settle it.", "A null Seebeck coefficient at one doping is where the Fermi level would lie over 0.5 eV beyond the overlap, which wasn't calculated.", "The highest power factor is sought among the dopings of 10¹⁷ to 10²¹ per cm³ that give the coefficient the carriers' own sign, and leave the Fermi level within 0.5 eV of the overlap. At 300, 600 and 900 K it is still rising at one of those limits. At 300, 600 and 900 K its coefficient is under 100 μV/K in size, so the carriers' own conduction of heat would leave a poor thermoelectric.", "The remaining notes are on the crystal's structure and ground state.", "The ground state's bands, in r²SCAN, touch or overlap only slightly, and that functional can close a real gap."]}, "run_times": {"this_property": ["r²SCAN+SOC single point with band energies, 4 runs (8 atoms, 384 k-points): from 22 s (bands at 19 k-points) to 84 s (bands at 264 k-points) on 16 vCPUs, summing to 3.1 min.", "r²SCAN+SOC single point with band energies, 7 runs (8 atoms, 384 k-points, bands at 240 k-points): 72 s to 2.7 min each on 16 vCPUs (Intel Xeon), summing to 11 min.", "BoltzTraP2, band interpolation and Boltzmann transport, 2 runs (8 atoms, 4 bands, 2,199 irreducible k-points): 3.2 to 3.3 min each on 16 vCPUs (AMD EPYC).", "BoltzTraP2, band interpolation and Boltzmann transport, 2 runs (8 atoms, 4 bands): 97 s (1,161 irreducible k-points) and 2.1 min (2,199 irreducible k-points) on 4 vCPUs (Intel Xeon).", "BoltzTraP2, band interpolation and search for valleys (8 atoms, 4 bands, 525 irreducible k-points): 21 s on 4 vCPUs (AMD EPYC).", "Together these used 5.8 vCPU-hours."]}}